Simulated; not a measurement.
{"formula": "Au6ZnSn2", "space_group": "Cmmm", "property": "orbital make-up of the electronic states", "method": {"name": "r²SCAN, with Löwdin's projections of the states", "program": "our DFT code", "known_error": "In our tests on 61 crystals, our DFT code and VASP agreed within 0.05 eV on a centre and 1 point on a share nine times in ten, but another choice of orbitals often changes a share by 10 to 60% of itself, and typically moves a centre by 0.1 eV, or by 0.3 for an early metal's d and 0.7 for a metal's p."}, "notes": ["Our DFT code projects the states on free atoms' orbitals, made orthogonal by Löwdin's method, and our own script averages over energy, so counts and shares are approximate.", "A shell's centre is the mean energy of the middle 80% of its filled states, over all its element's atoms, and its marks are the means around their 10% and 90% points. Its count includes its share of the bonds, so a formally empty shell has one too.", "In our tests against measurement (in arXiv:1505.05245 and arXiv:2007.11150), r²SCAN put the d states of Zn and Cd 1.6 to 3.2 eV too high.", "Energies are from the Fermi level, and states are counted down to −12 eV, or −17 for Zn 3d, Sn 5s and Sn 5p. A shell may have gaps between its marks, so its centre is a mean and needn't be a level. Weight in a distant band can pull a mark far out, and the centre too.", "Densities of states are of both spins, and are converged to about 5%, except beside narrow peaks and in dips. Those at the Fermi level are averaged over about 0.1 eV, so beside a steep edge they take in its tail.", "These states are calculated without spin–orbit coupling, which would split Au 5d and Sn 5p."], "caution": "Some of these results are doubtful; see the notes after them.", "structure": {"cell": {"a": 7.313, "b": 13.827, "c": 3.564}, "sites": [["Au", "4g", 0.2079, 0, 0], ["Au", "8q", 0.1953, 0.3463, 0.5], ["Zn", "2c", 0.5, 0, 0.5], ["Sn", "4i", 0, 0.1928, 0]], "relaxed_in": "r²SCAN", "starting_structure": "a calculated one from the Alexandria database"}, "values": {"filled_shells": {"Au 5d": {"electrons_per_atom": 9.7, "centre_eV": -4.57, "lower_mark_eV": -6.2, "upper_mark_eV": -2.9}, "Zn 3d": {"electrons_per_atom": 10.0, "centre_eV": -7.65, "lower_mark_eV": -8.0, "upper_mark_eV": -6.3}, "Sn 5s": {"electrons_per_atom": 1.7, "centre_eV": -6.92, "lower_mark_eV": -9.9, "upper_mark_eV": -1.4}, "Sn 5p": {"electrons_per_atom": 2.7, "centre_eV": -3.86, "lower_mark_eV": -7.3, "upper_mark_eV": -0.6}}, "states_at_the_fermi_level_per_eV_per_atom": 0.36, "mean_states_per_eV_per_atom_in_ranges_from_the_fermi_level": {"−1.5 to 0 eV": 0.32, "−0.3 to 0 eV": 0.36, "0 to 0.3 eV": 0.32, "0 to 1.5 eV": 0.34}, "shares_at_the_fermi_level_percent": {"Sn 5p": 31, "Au 5d": 17, "Sn 5s": 8, "the rest": 44}, "states_at_the_fermi_level_per_eV_per_atom_of_its_element": {"Au 5d": 0.093, "Zn 3d": 0.007, "Sn 5s": 0.13, "Sn 5p": 0.5}}, "ground_state": {"method": "r²SCAN", "program": "our DFT code", "energy_above_hull_meV_per_atom": 97, "magnetic_order": "none"}, "notes_on_the_results": {"notes": ["Within 1.5 eV of the Fermi level the density of states, per eV and atom and averaged over about 0.1 eV, is highest (0.39) at −0.05 eV. Within 1.5 eV of the Fermi level it is lowest (0.28) at −0.90 eV.", "The rest of the states lies in shells that aren't named, such as most elements' outer s, or in no orbital, as between the atoms. At the Fermi level it is so large that the named shells are a poor description. Most metals' empty p shells aren't projected on, so their neighbours' counts and shares take in part of that weight."]}, "run_times": {"this_property": ["Our DFT code, r²SCAN single point with density of states (9 atoms, 360 k-points, 1,800-point k-mesh for the density of states): 19 s on 16 vCPUs (AMD EPYC)."]}}